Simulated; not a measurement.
{"formula": "Ag2GeO3", "space_group": "Cmc2_1", "property": "band gap", "method": {"name": "HSE06, without phonons or spin–orbit coupling, but for the values that name the coupling", "program": "dft", "known_error": "In our tests on 80 compounds of Cu or Ag, HSE06 missed the measured gap by 0.35 eV on average, and was usually too narrow."}, "notes": ["HSE06's band edges were sought on its k-mesh, at points where the ground state's bands lie at or near their edges, and where its own levels pointed to a narrower gap. So a place that symmetry doesn't fix is usually taken from those bands, and is only rough.", "Coordinates of k are in the reciprocal axes of the conventional cell."], "caution": "The crystal's structure or ground state is in some doubt; see the notes after the results.", "structure": {"cell": {"a": 9.841, "b": 6.78, "c": 5.134}, "sites": [["Ag", "8b", 0.1498, 0.093, 0], ["Ge", "4a", 0, 0.3605, 0.502], ["O", "4a", 0, 0.4026, 0.1563], ["O", "8b", 0.1485, 0.2372, 0.5809]], "relaxed_in": "r²SCAN", "starting_structure": "a calculated one from the Open Quantum Materials Database"}, "values": {"band_gap_eV": 1.25, "gap_type": "indirect", "valence_top_at": "near k = (1, 0.11, 0)", "conduction_bottom_at": "Γ", "least_direct_gap_eV": 1.57, "least_direct_gap_at": "Γ", "band_gap_with_spin_orbit_eV": 1.18}, "measured": ["Measured on Ag2GeO3 (phase not stated): band gap 1.8 eV."], "ground_state": {"method": "r²SCAN", "program": "dft", "energy_above_hull_meV_per_atom": 41, "band_gap_eV": 0.3, "magnetic_order": "none"}, "notes_on_the_results": {"notes": ["The gap with spin–orbit coupling is HSE06's, less the 0.07 eV that the coupling takes from the gap in r²SCAN on this structure.", "The remaining notes are on the crystal's structure and ground state.", "Another structure of this formula, one from the Materials Project in space group P2_12_12_1, lies 26 meV per atom below the crystal."]}, "run_times": {"this_property": ["HSE06 single point with band energies (12 atoms, 90 k-points, bands at 4 k-points): 37 s on 16 vCPUs (AMD EPYC).", "r²SCAN+SOC single point with band energies (12 atoms, 90 k-points, with a search for the band edges over many further k-points): 40 s on 16 vCPUs (AMD EPYC).", "Together these used 21 vCPU-minutes.", "Of these, the runs added for a study of the band edges with spin–orbit coupling (methods run: r²SCAN+SOC) used 11 vCPU-minutes.", "A calculation may also rest on runs that weren't added for it."]}}